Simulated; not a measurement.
{"series": "on hydroxylated bixbyite In₂O₃(111), with 3.4 bridging OH per nm²: MCl₄ binds at O–H and loses Cl as HCl", "what_changes": "the central atom M", "about": "These values are gathered from the members' own records, and the series may have further members that aren't given here. A pair of members is compared in the methods that have both. The methods disagree on it if two put it in opposite orders, each by more than any stated margin, and it's otherwise too close to tell if one is within that margin. Signs are counted likewise. A percentage is null where the mean size is within the margin. Agreement between methods doesn't show that they're right.", "quantities": [{"quantity": "the barrier from the lowest earlier minimum on the surface to the saddle, in eV", "methods_and_checks": ["Plane-wave PAW DFT on slabs in the DFT code, with no zero-point terms. A learned potential proposed the structures, r²SCAN+rVV10 converged them, and any other method is a single point on those. This sort of step missed our check against measurements. Against 4 measured apparent activation energies, of silanes with silica's OH and of water with Al–CH₃, with zero-point terms added, r²SCAN+rVV10 was off by 0.27 eV on average (31% of their mean size), and too low in 2. On the same structures the error was 0.26 eV (30%) in HSE06-D3(BJ), 0.28 eV (33%) in rev-vdW-DF2, 0.48 eV (56%) in RPBE. Of 5 differences over 0.3 eV between those cases, r²SCAN+rVV10 had the right sign in 3, and was off by 0.45 eV (55%) on average. One reference was measured in supercritical CO₂, and one is our slope through two measured rates. No barrier of a metal precursor, or on a nitride, was checked. As a rough test of energies, one molecule's ligand exchanges in r²SCAN+rVV10 released this share of a whole cycle's measured heat, which includes the film's condensation: 72% for Al₂O₃. RPBE has no dispersion term, so can put a state that dispersion binds, as it does a large adsorbed molecule, far too high. The methods' agreement is therefore also counted without it."], "members": [{"member": "Hf", "note": "Its own record lists a doubt. Its saddle is very loose, or another motion's.", "r²SCAN+rVV10": 1.78, "HSE06-D3(BJ)": 1.83, "rev-vdW-DF2": 1.55, "RPBE": 1.35, "ωB97M-V": 1.87}, {"member": "Sn", "note": "Its own record lists a doubt.", "r²SCAN+rVV10": 1.39, "HSE06-D3(BJ)": 1.36, "rev-vdW-DF2": 1.27, "RPBE": 1.15, "ωB97M-V": 1.43}], "agreement": {"margin": 0.03, "all methods but RPBE": {"on_each_member's_sign": {"agree": 2, "disagree": 0}, "on_each_pair's_order": {"agree": 1, "disagree": 0}}, "all methods": {"on_each_member's_sign": {"agree": 2, "disagree": 0}, "on_each_pair's_order": {"agree": 1, "disagree": 0}}, "HSE06-D3(BJ) against r²SCAN+rVV10": {"on_each_member's_sign": {"agree": 2, "disagree": 0}, "on_each_pair's_order": {"agree": 1, "disagree": 0}, "mean_difference": 0.01, "mean_absolute_difference_as_percent_of_the_mean_size": 2.5, "mean_absolute_difference_in_changes_between_members_as_percent_of_their_mean_size": 20.5}, "rev-vdW-DF2 against r²SCAN+rVV10": {"on_each_member's_sign": {"agree": 2, "disagree": 0}, "on_each_pair's_order": {"agree": 1, "disagree": 0}, "mean_difference": -0.175, "mean_absolute_difference_as_percent_of_the_mean_size": 11.0, "mean_absolute_difference_in_changes_between_members_as_percent_of_their_mean_size": 28.2}, "ωB97M-V against r²SCAN+rVV10": {"on_each_member's_sign": {"agree": 2, "disagree": 0}, "on_each_pair's_order": {"agree": 1, "disagree": 0}, "mean_difference": 0.065, "mean_absolute_difference_as_percent_of_the_mean_size": 4.1, "mean_absolute_difference_in_changes_between_members_as_percent_of_their_mean_size": 12.8}, "RPBE against r²SCAN+rVV10": {"on_each_member's_sign": {"agree": 2, "disagree": 0}, "on_each_pair's_order": {"agree": 1, "disagree": 0}, "mean_difference": -0.335, "mean_absolute_difference_as_percent_of_the_mean_size": 21.1, "mean_absolute_difference_in_changes_between_members_as_percent_of_their_mean_size": 48.7}}}, {"quantity": "the saddle's energy from the gas, in eV", "methods_and_checks": ["Plane-wave PAW DFT on slabs in the DFT code, with no zero-point terms. A learned potential proposed the structures, r²SCAN+rVV10 converged them, and any other method is a single point on those. This sort of step missed our check against measurements. Against 4 measured apparent activation energies, of silanes with silica's OH and of water with Al–CH₃, with zero-point terms added, r²SCAN+rVV10 was off by 0.27 eV on average (31% of their mean size), and too low in 2. On the same structures the error was 0.26 eV (30%) in HSE06-D3(BJ), 0.28 eV (33%) in rev-vdW-DF2, 0.48 eV (56%) in RPBE. Of 5 differences over 0.3 eV between those cases, r²SCAN+rVV10 had the right sign in 3, and was off by 0.45 eV (55%) on average. One reference was measured in supercritical CO₂, and one is our slope through two measured rates. No barrier of a metal precursor, or on a nitride, was checked. As a rough test of energies, one molecule's ligand exchanges in r²SCAN+rVV10 released this share of a whole cycle's measured heat, which includes the film's condensation: 72% for Al₂O₃. RPBE has no dispersion term, so can put a state that dispersion binds, as it does a large adsorbed molecule, far too high. The methods' agreement is therefore also counted without it."], "members": [{"member": "Hf", "note": "Its own record lists a doubt. Its saddle is very loose, or another motion's.", "r²SCAN+rVV10": -1.31, "HSE06-D3(BJ)": -1.48, "rev-vdW-DF2": -0.86, "RPBE": 0.6, "ωB97M-V": -1.42}, {"member": "Sn", "note": "Its own record lists a doubt.", "r²SCAN+rVV10": -0.57, "HSE06-D3(BJ)": -0.69, "rev-vdW-DF2": -0.27, "RPBE": 0.97, "ωB97M-V": -0.5}], "agreement": {"margin": 0.03, "all methods but RPBE": {"on_each_member's_sign": {"agree": 2, "disagree": 0}, "on_each_pair's_order": {"agree": 1, "disagree": 0}}, "all methods": {"on_each_member's_sign": {"agree": 0, "disagree": 2}, "on_each_pair's_order": {"agree": 1, "disagree": 0}}, "HSE06-D3(BJ) against r²SCAN+rVV10": {"on_each_member's_sign": {"agree": 2, "disagree": 0}, "on_each_pair's_order": {"agree": 1, "disagree": 0}, "mean_difference": -0.145, "mean_absolute_difference_as_percent_of_the_mean_size": 15.4, "mean_absolute_difference_in_changes_between_members_as_percent_of_their_mean_size": 6.8}, "rev-vdW-DF2 against r²SCAN+rVV10": {"on_each_member's_sign": {"agree": 2, "disagree": 0}, "on_each_pair's_order": {"agree": 1, "disagree": 0}, "mean_difference": 0.375, "mean_absolute_difference_as_percent_of_the_mean_size": 39.9, "mean_absolute_difference_in_changes_between_members_as_percent_of_their_mean_size": 20.3}, "ωB97M-V against r²SCAN+rVV10": {"on_each_member's_sign": {"agree": 2, "disagree": 0}, "on_each_pair's_order": {"agree": 1, "disagree": 0}, "mean_difference": -0.02, "mean_absolute_difference_as_percent_of_the_mean_size": 9.6, "mean_absolute_difference_in_changes_between_members_as_percent_of_their_mean_size": 24.3}, "RPBE against r²SCAN+rVV10": {"on_each_member's_sign": {"agree": 0, "disagree": 2}, "on_each_pair's_order": {"agree": 1, "disagree": 0}, "mean_difference": 1.73, "mean_absolute_difference_as_percent_of_the_mean_size": 183.5, "mean_absolute_difference_in_changes_between_members_as_percent_of_their_mean_size": 50.0}}}, {"quantity": "the adsorption energy, in eV", "methods_and_checks": ["Plane-wave PAW DFT on slabs in the DFT code, with no zero-point terms. A learned potential proposed the structures, r²SCAN+rVV10 converged them, and any other method is a single point on those. This sort of step missed our check against measurements. Against 4 measured apparent activation energies, of silanes with silica's OH and of water with Al–CH₃, with zero-point terms added, r²SCAN+rVV10 was off by 0.27 eV on average (31% of their mean size), and too low in 2. On the same structures the error was 0.26 eV (30%) in HSE06-D3(BJ), 0.28 eV (33%) in rev-vdW-DF2, 0.48 eV (56%) in RPBE. Of 5 differences over 0.3 eV between those cases, r²SCAN+rVV10 had the right sign in 3, and was off by 0.45 eV (55%) on average. One reference was measured in supercritical CO₂, and one is our slope through two measured rates. No barrier of a metal precursor, or on a nitride, was checked. As a rough test of energies, one molecule's ligand exchanges in r²SCAN+rVV10 released this share of a whole cycle's measured heat, which includes the film's condensation: 72% for Al₂O₃. RPBE has no dispersion term, so can put a state that dispersion binds, as it does a large adsorbed molecule, far too high. The methods' agreement is therefore also counted without it."], "members": [{"member": "Hf", "note": "Its own record lists a doubt. In its adsorbed state a bond of the surface's own has already changed.", "r²SCAN+rVV10": -3.09, "HSE06-D3(BJ)": -3.31, "rev-vdW-DF2": -2.41, "RPBE": -0.75, "ωB97M-V": -3.3}, {"member": "Sn", "note": "Its own record lists a doubt.", "r²SCAN+rVV10": -1.96, "HSE06-D3(BJ)": -2.06, "rev-vdW-DF2": -1.54, "RPBE": -0.17, "ωB97M-V": -1.92}], "agreement": {"margin": 0.03, "all methods but RPBE": {"on_each_member's_sign": {"agree": 2, "disagree": 0}, "on_each_pair's_order": {"agree": 1, "disagree": 0}}, "all methods": {"on_each_member's_sign": {"agree": 2, "disagree": 0}, "on_each_pair's_order": {"agree": 1, "disagree": 0}}, "HSE06-D3(BJ) against r²SCAN+rVV10": {"on_each_member's_sign": {"agree": 2, "disagree": 0}, "on_each_pair's_order": {"agree": 1, "disagree": 0}, "mean_difference": -0.16, "mean_absolute_difference_as_percent_of_the_mean_size": 6.3, "mean_absolute_difference_in_changes_between_members_as_percent_of_their_mean_size": 10.6}, "rev-vdW-DF2 against r²SCAN+rVV10": {"on_each_member's_sign": {"agree": 2, "disagree": 0}, "on_each_pair's_order": {"agree": 1, "disagree": 0}, "mean_difference": 0.55, "mean_absolute_difference_as_percent_of_the_mean_size": 21.8, "mean_absolute_difference_in_changes_between_members_as_percent_of_their_mean_size": 23.0}, "ωB97M-V against r²SCAN+rVV10": {"on_each_member's_sign": {"agree": 2, "disagree": 0}, "on_each_pair's_order": {"agree": 1, "disagree": 0}, "mean_difference": -0.085, "mean_absolute_difference_as_percent_of_the_mean_size": 5.0, "mean_absolute_difference_in_changes_between_members_as_percent_of_their_mean_size": 22.1}, "RPBE against r²SCAN+rVV10": {"on_each_member's_sign": {"agree": 2, "disagree": 0}, "on_each_pair's_order": {"agree": 1, "disagree": 0}, "mean_difference": 2.06, "mean_absolute_difference_as_percent_of_the_mean_size": 81.8, "mean_absolute_difference_in_changes_between_members_as_percent_of_their_mean_size": 48.7}}}, {"quantity": "the reaction energy, in eV", "methods_and_checks": ["Plane-wave PAW DFT on slabs in the DFT code, with no zero-point terms. A learned potential proposed the structures, r²SCAN+rVV10 converged them, and any other method is a single point on those. This sort of step missed our check against measurements. Against 4 measured apparent activation energies, of silanes with silica's OH and of water with Al–CH₃, with zero-point terms added, r²SCAN+rVV10 was off by 0.27 eV on average (31% of their mean size), and too low in 2. On the same structures the error was 0.26 eV (30%) in HSE06-D3(BJ), 0.28 eV (33%) in rev-vdW-DF2, 0.48 eV (56%) in RPBE. Of 5 differences over 0.3 eV between those cases, r²SCAN+rVV10 had the right sign in 3, and was off by 0.45 eV (55%) on average. One reference was measured in supercritical CO₂, and one is our slope through two measured rates. No barrier of a metal precursor, or on a nitride, was checked. As a rough test of energies, one molecule's ligand exchanges in r²SCAN+rVV10 released this share of a whole cycle's measured heat, which includes the film's condensation: 72% for Al₂O₃. RPBE has no dispersion term, so can put a state that dispersion binds, as it does a large adsorbed molecule, far too high. The methods' agreement is therefore also counted without it."], "members": [{"member": "Hf", "note": "Its own record lists a doubt.", "r²SCAN+rVV10": -1.21, "HSE06-D3(BJ)": -1.5, "rev-vdW-DF2": -0.98, "RPBE": -0.22, "ωB97M-V": -1.32}, {"member": "Sn", "note": "Its own record lists a doubt.", "r²SCAN+rVV10": -0.66, "HSE06-D3(BJ)": -0.83, "rev-vdW-DF2": -0.46, "RPBE": 0.26, "ωB97M-V": -0.62}], "agreement": {"margin": 0.03, "all methods but RPBE": {"on_each_member's_sign": {"agree": 2, "disagree": 0}, "on_each_pair's_order": {"agree": 1, "disagree": 0}}, "all methods": {"on_each_member's_sign": {"agree": 1, "disagree": 1}, "on_each_pair's_order": {"agree": 1, "disagree": 0}}, "HSE06-D3(BJ) against r²SCAN+rVV10": {"on_each_member's_sign": {"agree": 2, "disagree": 0}, "on_each_pair's_order": {"agree": 1, "disagree": 0}, "mean_difference": -0.23, "mean_absolute_difference_as_percent_of_the_mean_size": 24.6, "mean_absolute_difference_in_changes_between_members_as_percent_of_their_mean_size": 21.8}, "rev-vdW-DF2 against r²SCAN+rVV10": {"on_each_member's_sign": {"agree": 2, "disagree": 0}, "on_each_pair's_order": {"agree": 1, "disagree": 0}, "mean_difference": 0.215, "mean_absolute_difference_as_percent_of_the_mean_size": 23.0, "mean_absolute_difference_in_changes_between_members_as_percent_of_their_mean_size": 5.5}, "ωB97M-V against r²SCAN+rVV10": {"on_each_member's_sign": {"agree": 2, "disagree": 0}, "on_each_pair's_order": {"agree": 1, "disagree": 0}, "mean_difference": -0.035, "mean_absolute_difference_as_percent_of_the_mean_size": 8.0, "mean_absolute_difference_in_changes_between_members_as_percent_of_their_mean_size": 27.3}, "RPBE against r²SCAN+rVV10": {"on_each_member's_sign": {"agree": 1, "disagree": 1}, "on_each_pair's_order": {"agree": 1, "disagree": 0}, "mean_difference": 0.955, "mean_absolute_difference_as_percent_of_the_mean_size": 102.1, "mean_absolute_difference_in_changes_between_members_as_percent_of_their_mean_size": 12.7}}}]}